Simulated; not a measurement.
{"formula": "Ca3Mg2", "space_group": "Fdd2", "property": "Bader charges", "method": {"name": "r²SCAN, with Bader's analysis of the density", "program": "our DFT code", "known_error": "In our tests on over 100 crystals, our DFT code's and VASP's mean charges of an element differed by 0.01 e in the median, and by about 0.3 e at most, in perchlorates, where our DFT code's match a calculation with all the electrons."}, "notes": ["Sites are numbered by element in the order of the structure's list, and are given only where an element's atoms differ by 0.05 e or more.", "A Bader charge is not an oxidation state: in a salt it's usually smaller, and in an alloy it also counts how the atoms share the space.", "Our own script averages the atoms' charges, and gives any maximum of the density on a bond between two like atoms of a non-metal or metalloid to those atoms.", "Electrons between the atoms, as in an electride, count as an atom's unless the density has a maximum there."], "values": {"mean_charges_e": {"Ca": 1.02, "Mg": -1.53}, "charges_of_unlike_sites_e": {"Ca1": 1.08, "Ca2": 0.99}, "mean_basin_volumes_Å3": {"Ca": 21.8, "Mg": 52.7}}, "structure": {"cell": {"a": 12.097, "b": 17.352, "c": 6.515}, "sites": [["Ca", "8a", 0, 0, 0], ["Ca", "16b", 0.0363, 0.1048, 0.4985], ["Mg", "16b", 0.0196, 0.2029, 0.9657]], "relaxed_in": "r²SCAN", "starting_structure": "a calculated one from the Alexandria database"}, "ground_state": {"method": "r²SCAN", "program": "our DFT code", "energy_above_hull_meV_per_atom": 113, "magnetic_order": "none"}, "notes_on_the_results": {"notes": ["The remaining notes are on the crystal's structure and ground state.", "Another structure of this formula, one from Alexandria in space group P4/mbm, lies 62 meV per atom below the crystal."]}, "run_times": {"this_property": ["Our DFT code, r²SCAN single point with Bader charges (10 atoms, 256 k-points): 67 s on 4 vCPUs (Intel Xeon)."]}}